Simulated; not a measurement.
{"formula": "BaZn12", "space_group": "I4/mmm", "property": "optical response and colour of a metal", "method": {"name": "r²SCAN", "program": "dft", "known_error": "In our tests on 21 metals, its reflectance near 633 nm missed the measured one by 4 percentage points in the median, but by 19 to 28 in copper, TiN and AuAl₂, and in an earlier test by 38 in VN."}, "notes": ["The spectrum is that of independent particles, without local fields or spin–orbit coupling. The free electrons' damping isn't calculated, but taken as 0.1 eV. The transitions between bands are smeared by 0.1 eV, and their lifetimes, which would smooth peaks and dips, are left out.", "A reflectance is a flat surface's at normal incidence, and the colour is that of its mirror reflection in daylight. They and ε are means over polarisations. The film is free-standing and has that mean ε, and the sunlight is AM1.5G. The sphere is far smaller than the wavelength, and a value for a range is a mean over photon energy. The dip is the lowest clear local minimum from 390 to 750 nm, and its place is only rough.", "The lowest plasmon is taken as the first energy at which ε₁ rises through zero with an ε₂ under 2, or under 5 if that zero is sharp. The strongest peak of energy loss can lie far higher. Over 8 eV ε₁ often grazes zero, so the plasmon can be many eV wide, and another zero could have counted. Its energy hasn't been tested against measurement."], "values": {"unscreened_plasma_energy_of_free_electrons_eV": 5.3, "least_unscreened_plasma_energy_over_polarisations_eV": 4.45, "polarisation_of_plasmon_and_onset": "along c", "lowest_plasmon_eV": 11.33, "interband_onset_eV": null, "reflectance_percent": {"450 nm": 78, "550 nm": 76, "633 nm": 75, "650 nm": 74}, "permittivity_at_633_nm": {"ε1": -23, "ε2": 38}, "dip_in_reflectance": {"wavelength_nm": 700, "reflectance_percent": 72}, "interband_ε2": {"0.5 eV": 106, "0.75 eV": 66, "1 eV": 56, "1.25 eV": 53, "1.5 eV": 49, "2 eV": 36, "3 eV": 10, "5 eV": 3.0}, "plasmonic_quality_−ε1/ε2_at_633_nm": 0.59, "colour_CIELAB": {"L*": 90, "a*": -1, "b*": -1, "C*": 1}, "sunlight_absorbed_by_an_opaque_piece_percent": 24, "daylight_through_a_10_nm_film_percent": 11, "width_of_hyperbolic_range_eV": 0.0, "absorption_of_a_small_sphere_in_water_um2_per_um3": {"400 to 700 nm": 7.6, "700 to 1350 nm": 2.5}, "mean_interband_ε2_from_800_to_2500_nm": 61}, "structure": {"cell": {"a": 9.175, "c": 5.132}, "sites": [["Ba", "2a", 0, 0, 0], ["Zn", "8f", 0.25, 0.25, 0.25], ["Zn", "8i", 0.359, 0, 0], ["Zn", "8j", 0.2573, 0.5, 0]], "relaxed_in": "r²SCAN", "starting_structure": "a guess, made by putting other elements into a structure that a learned potential had relaxed, and scaling its cell"}, "ground_state": {"method": "r²SCAN", "program": "dft", "energy_above_hull_meV_per_atom": 109, "magnetic_order": "none"}, "notes_on_the_results": {"notes": ["The free electrons' plasma energy is 5.30 eV (4.5 across c and 6.7 along c). The plasmon is given for light polarised along c, where the crystal conducts best. With the transitions between bands, the lowest plasmon lies at 11.33 eV, where that polarisation's ε₁ rises through zero and ε₂, with the free electrons' part, is 0.80.", "For light polarised along c, the ε₂ of the transitions between bands is already over 1 at 0.3 eV, the lowest energy that is looked at, so no onset is given. A clear window, in which it stays under 1 just above the plasmon, is looked for only where the plasmon lies under 5 eV.", "The absorption of a small sphere of it in water has no strong, clear peak between 0.5 and 5 eV, but rises to 121 μm² per μm³ by 5 eV. The sphere's plasmon needs ε₁ near −3.5 and a small ε₂.", "From 0.84 eV to 1.05 eV, ε₁ is negative for one polarisation and positive for another. But to count as hyperbolic it has to be larger in size than ε₂ in both, and no such range is 0.05 eV wide. Within that stretch it comes nearest at 0.92 eV, where ε is 1.8 + 70i across c and −74 + 46i along c."]}, "run_times": {"this_property": ["r²SCAN single point with independent-particle optics (13 atoms, 320 k-points, 80-point k-mesh for the optics, 149 bands, k·p interpolation between the k-points): 2.8 min on 4 vCPUs (Intel Xeon)."]}}